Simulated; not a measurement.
{"formula": "LaFeN3", "space_group": "C2/m", "property": "altermagnetism and spin splitting", "method": {"name": "r²SCAN", "program": "dft", "known_error": "Its classing of a given order agreed with a second analysis for all 137 antiferromagnets in our tests, so it is as sure as the calculated order and structure."}, "notes": ["The remaining notes are on the crystal's structure and ground state.", "r²SCAN can choose the wrong magnetic order, or give one to a crystal that really has none."], "caution": "The crystal's structure or ground state is in some doubt; see the notes after the results.", "values": {"is_altermagnet": false, "largest_spin_moment_within_a_sphere_μB": 1.79}, "structure": {"cell": {"a": 10.929, "b": 4.007, "c": 7.457, "beta": 102.24}, "sites": [["La", "4i", 0.1747, 0, 0.2867], ["Fe", "4i", 0.4592, 0, 0.3449], ["N", "4i", 0.3491, 0, 0.9558], ["N", "4i", 0.3709, 0, 0.5324], ["N", "4i", 0.3938, 0, 0.116]], "relaxed_in": "r²SCAN", "starting_structure": "a calculated one from the Alexandria database"}, "ground_state": {"method": "r²SCAN", "program": "dft", "energy_above_hull_meV_per_atom": 203, "magnetic_order": "antiferromagnetic"}, "notes_on_the_results": {"notes": ["In the calculated order, spins are opposed in all of the Fe–Fe pairs at 2.30 Å. The real crystal's pattern can be another.", "It isn't an altermagnet, since a translation takes one spin's atoms to the other's, which makes the two spins' bands the same at every k-point. None of the orders that were searched is one.", "The remaining notes are on the crystal's structure and ground state.", "Another structure of this formula, one built by analogy with a form of LaMnN₃, in space group C2/m too but with its atoms arranged differently, lies 38 meV per atom below the crystal.", "Without a U, the gap in r²SCAN of a compound with moments on an open d shell can be several times too narrow."]}}